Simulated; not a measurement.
{"material": "amorphous SiTiO₄ on InGaP₂", "family": "amorphous insulators on silicon, germanium and other cubic channels", "design": {"channel": "InGaP2", "host": "Si", "guest": "Ti", "share": 0.5, "nitrogen": 0}, "what": "band alignment of amorphous SiTiO₄ and InGaP₂(001), as the mean of 10 stacks", "method": "A stack is periodic, with two abrupt interfaces on InGaP₂(001), and has no native oxide, interlayer, hydrogen or fixed charge. Both of the channel's faces end in Ga and In. The insulator has just enough extra anions to take the electrons of the faces' cut bonds. The channel is an unstrained, ordered cell of eight atoms, and not a random alloy. The insulator was melted and quenched between the faces by the learned potential PET-MAD, with every mass set to 25 u, under restraints that keep the channel whole, its back bonds free of anions, the anions apart and the film unpolarised. Then r²SCAN relaxed it for up to about eight steps at one k-point, with the channel's inner planes held, and lined up the two sides by the potentials at their atoms. The insulator's edges are medians over 6 cells of the glass alone, which PET-MAD quenched and r²SCAN relaxed. They are from PBE0 with 1/ε∞ of exact exchange, in one snapshot of PET-MAD's zero-point and 300 K vibrations. The channel's edges are HSE06's at r²SCAN's lattice, with the valence edge raised as spin–orbit coupling raises r²SCAN's. The code is our DFT code, but for the channel's lattice and spin–orbit shift and the glass's ε∞, which are VASP's. The optical permittivity is from r²SCAN in VASP.", "check_against_measurements": {"summary": "This method failed its check, against internal photoemission from one group on 12 channels and photoemission from seven groups on silicon. Between channels, a change in the insulator's conduction edge over the channel's valence edge was 0.68 eV off (root mean square), where 0.5 was allowed and predicting no change gives 0.70. A change of insulator was 0.69 eV off for electrons, against 0.64, and 0.87 for holes, against 0.92. Without silica, both were about twice as far off as predicting no change. Against internal photoemission, the conduction edges of insulators other than silica lay 0.5 eV too low on silicon, on average, and 0.5 eV too high on germanium. Barriers for holes were 0.7 eV too high on average, and Al₂O₃'s and HfO₂'s on silicon 0.9 to 2.3 eV too high. Nine of the alloy channels weren't compared, SiGe among them. The channel's gap, which the barrier for electrons subtracts, is unchecked, as are the density, the permittivity and the bonds.", "properties": {}}, "caveats": ["The potential feels no long-range field, and it sets where the ions near the interface end up, and so the interface's dipole. Melting eight pairs again in r²SCAN moved their mean barriers by up to 0.7 eV, and the standard errors leave that out.", "A stack has a gap if r²SCAN gives it over 0.3 eV at its one k-point. The others are averaged in, and the mean is unsound if they are the majority.", "By our own rule, a cell is partly crystallised if its cations' strongest Bragg peak is over half a perfect crystal's. Glassy ones have 0.15 to 0.4 of it, and some lie between.", "The hybrid's gaps of these glasses can miss those of real films by about 2 eV either way. Silica's is 9.9 eV against a measured 8.9 (Afanas'ev and Stesmans, 2000)."], "percent_of_stacks_with_a_gap": 100.0, "channel_gap_ev": 1.741, "values": {"electron_barrier_ev": 1.81, "hole_barrier_ev": 3.028, "insulator_gap_ev": 6.579, "density_g_cm3": 2.429, "optical_permittivity": 2.849}, "standard_errors_of_sampling": {"electron_barrier_ev": 0.14, "hole_barrier_ev": 0.143, "insulator_gap_ev": 0.156, "density_g_cm3": 0.047, "optical_permittivity": 0.031}, "standard_deviation_between_stacks_ev": 0.368, "with_the_glass_edges_from": {"r2scan": {"electron_barrier_ev": 0.674, "hole_barrier_ev": 1.503}, "hse06": {"electron_barrier_ev": 1.205, "hole_barrier_ev": 2.248}, "dielectric_dependent_pbe0_at_rest": {"electron_barrier_ev": 1.934, "hole_barrier_ev": 3.299}}, "partly_crystallised_but_counted_with_the_rest": {"stacks": "0 of 10", "cells_of_the_glass": "0 of 6"}, "definitions": "The barrier for holes is the channel's valence edge less the insulator's, and that for electrons is the insulator's conduction edge less the channel's. By our own rule, the glass's valence edge passes over one filled level for every 20 anions, which in oxides usually puts it 0.2 to 0.7 eV under the highest, and with nitrogen can put it further. Its conduction edge passes over up to as many empty levels that are spread over fewer than ten atoms.", "run_times": ["r²SCAN and HSE06 on the channel's crystal in our DFT code (8 atoms): 85 s on 16 vCPUs (Intel Xeon).", "melt, quench and vibrations of the glass with PET-MAD, 6 runs (108 atoms): 1,523 to 1,794 s each on 4 vCPUs (AMD EPYC).", "r²SCAN relaxation of the glass in our DFT code, 6 runs (108 atoms): 120 to 545 s each on 16 vCPUs (AMD EPYC, Intel Xeon).", "levels of the glass in our DFT code, once with HSE06 and twice with dielectric-dependent PBE0, 6 runs (108 atoms): 301 to 599 s each on 16 vCPUs (AMD EPYC, Intel Xeon).", "melt and quench of the insulator on the channel with PET-MAD, 10 runs (238 atoms): 766 to 1,601 s each on 16 vCPUs (AMD EPYC, Intel Xeon).", "r²SCAN relaxation of the stack in our DFT code, 10 runs (238 atoms): 201 to 669 s each on 16 vCPUs (AMD EPYC, Intel Xeon)."]}